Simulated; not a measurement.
{"formula": "AgAu6Sb", "space_group": "Fmmm", "property": "electric field gradients and quadrupole couplings", "method": {"name": "r²SCAN", "program": "dft", "known_error": "These runs use's own PAW data, which differ from the ground state's."}, "notes": ["The gradients are for atoms at rest. Vzz is the tensor's principal value of largest size. A coupling is the size of eQVzz/h, for the isotope's tabulated quadrupole moment Q (Stone, IAEA, INDC(NDS)-0833, 2021). A site's number counts its element's sites in the structure's order.", "Spin–orbit coupling is left out, which can move the gradients at and beside Au and Sb. In our tests it moved some heavy elements' by next to nothing, and Bi's in Bi₂Se₃ by over half."], "caution": "Some of these results are doubtful; see the notes after them.", "values": {"sites": {"Ag": {"Vzz_1e21_V_per_m2": 2.66, "asymmetry": 0.78}, "Au1": {"Vzz_1e21_V_per_m2": 5.39, "asymmetry": 0.02, "Vzz_axis": "along c (along its bonds to Ag and Sb)", "isotope": "197Au", "quadrupole_coupling_size_MHz": 71.2, "highest_NQR_line_MHz": 35.6}, "Au2": {"Vzz_1e21_V_per_m2": -4.91, "asymmetry": 0.89, "Vzz_axis": "at 39° to its shortest bond (to Au)", "isotope": "197Au", "quadrupole_coupling_size_MHz": 64.9, "highest_NQR_line_MHz": 36.5}, "Sb": {"Vzz_1e21_V_per_m2": -8.23, "asymmetry": 0.39, "isotope": "121Sb", "quadrupole_coupling_size_MHz": 108, "highest_NQR_line_MHz": 31.5}}}, "structure": {"cell": {"a": 5.983, "b": 8.09, "c": 12.188}, "sites": [["Ag", "4a", 0, 0, 0], ["Au", "8i", 0, 0, 0.244], ["Au", "16j", 0.25, 0.25, 0.1278], ["Sb", "4b", 0, 0, 0.5]], "relaxed_in": "r²SCAN", "starting_structure": "a calculated one from the Alexandria database"}, "ground_state": {"method": "r²SCAN", "program": "dft", "energy_above_hull_meV_per_atom": 71, "magnetic_order": "none"}, "notes_on_the_results": {"notes": ["By Löwdin's projections in the DFT code, Au1's d orbitals hold 9.78 electrons, and dxy + dx²−y² − (dxz + dyz)/2 − dz² is +0.01, with z along the axis of Vzz; Au2's d orbitals hold 9.76 electrons, and dxy + dx²−y² − (dxz + dyz)/2 − dz² is −0.02, with z along the axis of Vzz. These counts move charge from anions to cations, so they compare only between sites with like neighbours, and to about 0.03 electron. A positive imbalance makes Vzz more positive, but uneven p orbitals, which aren't counted, often outweigh it.", "The gradient at Au1 and Au2 is less sure than the known error says. Those of linear gold(I) were 11 to 38% too small, and those of square-planar gold(III) up to 1.9 mm/s off, most of all where the measured one is near zero.", "At Ag and Sb, a coarser mesh of k-points may change the gradient by up to a quarter, or by 0.04 × 10²¹ V/m² where it is small.", "Where the asymmetry is near 1, Vzz's sign and axis say little."]}, "run_times": {"this_property": ["r²SCAN single point with electric field gradients (8 atoms, 2,700 k-points): 2.0 min on 4 vCPUs (Intel Xeon).", "r²SCAN single point with electric field gradients on a coarser k-mesh as a check (8 atoms, 1,440 k-points): 47 s on 4 vCPUs (Intel Xeon).", "r²SCAN single point (8 atoms, 576 k-points): 37 s on 4 vCPUs (AMD EPYC).", "Together these used 14 vCPU-minutes."]}}